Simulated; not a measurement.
{"formula": "Bi3FeO6", "space_group": "Cmc2_1", "property": "a calculation that gave no result", "of": {"calculation": "magnetocrystalline anisotropy", "settings": {"functional": "r2SCAN", "self-consistent": false}}, "method": {"name": "magnetocrystalline anisotropy, for the crystal as relaxed in r²SCAN+U (U = 2.5 eV on Fe)", "program": "dft"}, "notes": ["The remaining notes are on the crystal's structure and ground state.", "In our tests on oxides, the gap in r²SCAN with a U missed measured ones by 0.5 eV on average, and was about as often too wide as too narrow.", "With spin–orbit coupling a gap in r²SCAN+U is usually too narrow, so it needn't be nearer the real one than the gap without.", "r²SCAN+U can choose the wrong magnetic order, or give one to a crystal that really has none."], "structure": {"cell": {"a": 9.512, "b": 11.786, "c": 5.503}, "sites": [["Bi", "4a", 0, 0.1028, 0], ["Bi", "8b", 0.193, 0.3836, -0.0132], ["Fe", "4a", 0, 0.3063, 0.54], ["O", "4a", 0, 0.2744, 0.2079], ["O", "4a", 0, 0.4421, 0.7199], ["O", "8b", 0.1526, 0.034, 0.252], ["O", "8b", 0.1631, 0.2468, 0.7009]], "relaxed_in": "r²SCAN+U (U = 2.5 eV on Fe)", "starting_structure": "a calculated one from the Alexandria database"}, "ground_state": {"method": "r²SCAN+U", "program": "dft", "energy_above_hull_meV_per_atom": 70, "magnetic_order": "antiferromagnetic"}, "notes_on_the_results": {"notes": ["The anisotropy is not settled, since spin–orbit coupling cants the spins or mixes the levels too strongly for second variation to hold. Second variation gives K = 5.91 MJ/m³, which isn't given as a value. Spin–orbit coupling is added to the collinear state by second variation. In r²SCAN the spin moments within atomic spheres are Fe ±3.60, O1 ±0.15, O2 ±0.20, O4 ±0.17 μB. This calculation leaves out the U, so its moments and gap differ from the ground state's. Without spin–orbit coupling, and on a rough k-mesh, the gap is about 1.9 eV. The finest k-mesh has 288 points, with 170 empty bands and a smearing of 0.05 eV."]}, "run_times": {"this_calculation": ["r²SCAN single point with force-theorem magnetic anisotropy, 2 runs (20 atoms, 36 k-points, spin-polarised): 78 s and 6.1 min (288-point k-mesh for the non-self-consistent bands) on 16 vCPUs.", "pymatgen, Ewald sums of magnetic dipoles: 1 s on 4 vCPUs (Intel Xeon).", "Together these used 2.0 vCPU-hours."]}}